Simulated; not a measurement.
{"layers_of": "CH3O", "formula": "CH3O", "series": "Only the coverage changes.", "face": "tetragonal MoSi₂(112)", "about": "Part of a network of reactions for the thermal atomic layer deposition of MoSi2 on itself. The slab was cut from the crystal at rev-vdW-DF2's lattice (a = 3.215, c = 7.867 Å), and is 8.3 Å thick, with its lowest 57% of atoms held and Si outermost. In rev-vdW-DF2 it had the lowest surface energy of 19 endings of 9 low-index faces that aren't polar, each in its smallest cell, at chemical potentials midway between those of the film's equilibria with its two neighbouring solids. In rev-vdW-DF2's tests of this slab with Cl, CO and an adatom, a finer k-mesh than the energies' moved an energy of adsorption by up to 0.02 eV (1.8%), a wider cell (where the site was the same) by 0.03 eV (2.3%), and more held layers by 0.09 eV (7.4%), where the percentages are of those energies' mean size. Its outer atoms shift off their symmetric places, in patterns that lie within 0.02 eV a cell of one another. The film is taken to be this form of the crystal, though it may grow in another, or be amorphous.", "method": "Plane-wave PAW DFT in our DFT code. rev-vdW-DF2 made the structures and vibrations, from starts that learned potentials proposed, and r²SCAN+rVV10, optB88-vdW and RPBE are single points on those structures. optB88-vdW is close kin to rev-vdW-DF2, so their agreement shows little. RPBE has no dispersion, so it binds large fragments too weakly, to the slab and to each other. A star marks what is adsorbed. Energies are electronic, with no zero-point energy unless they say so. PET-MAD ran with D3 dispersion. The slab is Mo24Si60, with its lowest 48 atoms held, in a cell of 1.24 nm² by 25 Å, with a dipole correction. Its k-mesh is 2×2 shifted for structures and 3×3 for energies, which are extrapolated from a Gaussian smearing of 0.2 eV. Each energy had a search for lower electronic states. rev-vdW-DF2's also tested for a magnet, and the other methods have spin only where it found one. Each layer is the lowest that was found with every copy whole and touching the slab, and with no atom of the slab over about 1.8 Å from its site. It has to repeat with the cell, so an order that doesn't fit is missed. Copies may not come within bonding distance, of about 1.25 single bonds, except by metal, Si or B atoms, or as bare P. Nothing here tests a layer against breaking up, or against a compound of the film.", "known_errors": ["Against 9 binding energies of H, O and small molecules on Ru, Rh and Ir, derived from measurements, the mean absolute error was 0.33 eV (29% of the mean size) in rev-vdW-DF2, 0.49 (43%) in r²SCAN+rVV10, 0.33 (29%) in optB88-vdW and 0.29 (25%) in RPBE. In rev-vdW-DF2, all of them were too strong. RPBE's error is mostly that of NH₃ and two alkanes, which it binds too weakly or not at all. In rev-vdW-DF2, 7 differences between them of over 0.2 eV (0.61 on average) were 25% off, and 100% had the right sign. So rev-vdW-DF2 missed our pass mark (0.2 eV and 25%, with differences under 50% off and 85% right in sign). Trends between faces are barely tested. No measured case had a halogen, a precursor or a large ligand, or was on Mo or a compound.", "Against the 7 densest layers seen in vacuum on Ru and Rh, the mean absolute error was 0.10 of a layer (17% of the mean size) in rev-vdW-DF2, 0.14 (23%) in r²SCAN+rVV10, 0.10 (17%) in optB88-vdW and 0.08 (14%) in RPBE. Ours end where one more molecule binds by under 30 kT, partly at assumed temperatures, and Cl's and Br's were 56% and 31% too dense in rev-vdW-DF2, though slow sticking may limit the measured ones. Against 2 measured falls of binding with coverage on Ru, the mean absolute error was 0.18 eV (41% of the mean size) in rev-vdW-DF2, 0.15 (34%) in r²SCAN+rVV10, 0.18 (40%) in optB88-vdW and 0.07 (16%) in RPBE. So rev-vdW-DF2 met our pass mark (20% in the layers, and 0.2 eV and 50% in the falls). No measured case was of a large ligand, or on Mo or a compound.", "For 42 random fragments and faces, a search twice as long from another seed differed by 0.010 eV a copy on average over 216 counts (4% of their mean change with coverage), and 0.24 at worst, where no atom of the slab had moved by over 0.8 Å. Where one had, it was 0.037 eV a copy on average over 69 counts (11% of their mean change with coverage), and 0.23 at worst.", "In 54 random cases with no spin in the narrower cells, VASP's r²SCAN+rVV10 gave the changes in a copy's mean energy with coverage within 0.011 eV of this program's on average (2.4% of their mean size), and 0.05 eV at worst."], "search": "At each count the learned potential PET-MAD began 48 to 128 relaxations, of ordered and random arrangements and of changes to the lowest. Another learned potential also ranked the lowest, with short anneals. DFT relaxed up to 5 of each count, and a lower one may exist.", "reaction": "CH4(g) + H2O(g) → CH3O* + 1.5 H2(g)", "how_to_read": "A further copy's energy is the mean for those added since the row before. Structures have z from the clean slab's highest atom, and leave out H. Distances between copies leave out H. Only the last listed copy vibrates, with everything else still, and it needn't be a typical one.", "clean_face_in_rev-vdW-DF2": {"sides_Å": [[12.86, 0.0], [-3.22, 9.64]], "repeats_of_its_smallest_cell": 6, "work_function_eV": 4.58, "highest_atoms_Å": "Si 4.80 4.79 -1.60; Si 8.02 1.57 -1.60; Si 11.23 4.79 -1.60; Si 1.59 1.57 -1.60; Si 1.59 8.00 -1.60; Si 8.01 8.00 -1.60; Mo 7.24 4.02 -1.16; Mo 10.45 0.81 -1.16; Mo 0.81 4.02 -1.16; Mo 4.02 0.81 -1.16; Mo 4.02 7.24 -1.16; Mo -2.41 7.24 -1.16; Si 6.43 6.37 -0.47; Si 9.65 3.15 -0.47; Si 0.00 6.37 -0.47; Si 3.22 3.15 -0.47; Si 3.21 9.58 -0.47; Si 9.64 9.58 -0.47; Si 5.81 2.31 0.00; Si 5.81 8.74 0.00; Si -0.62 2.31 0.00; Si -0.62 8.74 0.00; Si 2.60 5.52 0.00; Si 9.03 5.52 0.00"}, "layers": [{"copies": 1, "per_nm²": 0.8, "each_further_copy_eV": {"rev-vdW-DF2": -0.33, "r²SCAN+rVV10": -0.34, "optB88-vdW": -0.44, "RPBE": 0.21, "range": "0.65 eV, 197% of their mean size (0.11 eV without RPBE)", "signs": "differ, but only by RPBE's"}, "in_rev-vdW-DF2": {"copies_by_their_bonds": {"O to 1 Si": 1}, "bonds_to_the_slab_Å": {"O–Si": "1.66"}, "mean_bader_charge_e": -0.81, "work_function_eV": 4.44, "largest_move_of_a_slab_atom_Å": 0.15, "the_last_copy's_wavenumbers_cm-1": "55 92 99 167 253 551 1033 1132 1148 1421 1434 1438 2899 2960 3017", "structure_Å": "C 8.25 4.77 2.65; O 9.00 5.64 1.80"}}, {"copies": 3, "per_nm²": 2.4, "each_further_copy_eV": {"rev-vdW-DF2": -0.28, "r²SCAN+rVV10": -0.25, "optB88-vdW": -0.4, "RPBE": 0.31, "range": "0.71 eV, 229% of their mean size (0.15 eV without RPBE)", "signs": "differ, but only by RPBE's"}, "mean_of_all_copies_eV": {"rev-vdW-DF2": -0.3, "r²SCAN+rVV10": -0.28, "optB88-vdW": -0.41, "RPBE": 0.28}, "in_rev-vdW-DF2": {"copies_by_their_bonds": {"O to 1 Si": 3}, "bonds_to_the_slab_Å": {"O–Si": "1.66"}, "to_the_nearest_other_copy_Å": "3.47", "mean_bader_charge_e": -0.81, "work_function_eV": 4.31, "largest_move_of_a_slab_atom_Å": 0.18, "the_last_copy's_wavenumbers_cm-1": "57 96 105 173 261 552 1022 1124 1149 1420 1432 1438 2911 2973 3013", "structure_Å": "C 4.99 7.94 2.62; O 5.75 8.84 1.81; C 1.75 4.75 2.62; O 2.53 5.63 1.81; C -1.45 1.53 2.62; O -0.68 2.42 1.81"}}, {"copies": 6, "per_nm²": 4.8, "each_further_copy_eV": {"rev-vdW-DF2": -0.24, "r²SCAN+rVV10": -0.18, "optB88-vdW": -0.37, "RPBE": 0.38, "range": "0.75 eV, 256% of their mean size (0.19 eV without RPBE)", "signs": "differ, but only by RPBE's"}, "mean_of_all_copies_eV": {"rev-vdW-DF2": -0.27, "r²SCAN+rVV10": -0.23, "optB88-vdW": -0.39, "RPBE": 0.33}, "in_rev-vdW-DF2": {"copies_by_their_bonds": {"O to 1 Si": 6}, "bonds_to_the_slab_Å": {"O–Si": "1.66"}, "to_the_nearest_other_copy_Å": "3.46", "mean_bader_charge_e": -0.81, "work_function_eV": 4.2, "largest_move_of_a_slab_atom_Å": 0.26, "the_last_copy's_wavenumbers_cm-1": "72 89 104 172 263 549 1022 1123 1147 1418 1430 1435 2908 2967 3007", "structure_Å": "C 4.82 8.06 2.61; O 5.66 8.89 1.80; C 1.61 4.85 2.61; O 2.45 5.68 1.80; C 11.25 1.63 2.61; O 12.09 2.46 1.80; C -1.61 8.06 2.61; O -0.77 8.89 1.80; C 8.04 4.85 2.61; O 8.88 5.68 1.80; C 4.83 1.63 2.61; O 5.67 2.46 1.80"}}, {"copies": 8, "per_nm²": 6.5, "mean_of_all_copies_eV": {"rev-vdW-DF2": -0.1, "r²SCAN+rVV10": -0.09, "optB88-vdW": -0.25, "RPBE": 0.63}, "in_rev-vdW-DF2": {"copies_by_their_bonds": {"O to 1 Si": 6, "O to 1 Mo and 1 Si": 2}, "bonds_to_the_slab_Å": {"O–Mo": "2.31 to 2.32", "O–Si": "1.66 to 1.73"}, "to_the_nearest_other_copy_Å": "2.57 to 3.26", "mean_bader_charge_e": -0.81, "work_function_eV": 3.76, "largest_move_of_a_slab_atom_Å": 1.1, "the_last_copy_is_bonded": "O to 1 Si", "the_last_copy's_wavenumbers_cm-1": "100 121 138 216 272 559 1026 1136 1155 1431 1443 1449 2902 2960 3000", "structure_Å": "C 6.51 1.91 2.55; O 5.45 2.50 1.80; C 6.37 9.64 2.70; O 5.50 8.96 1.80; C 4.04 6.04 1.92; O 3.16 6.27 0.78; C 3.47 -0.24 2.61; O 2.41 -0.78 1.80; C 13.18 1.99 2.61; O 12.03 2.31 1.81; C -0.06 5.36 2.70; O 1.29 5.29 2.24; C 9.23 7.33 1.87; O 9.49 6.39 0.78; C 9.16 4.21 3.11; O 8.14 4.64 2.21"}}, {"copies": 9, "per_nm²": 7.3, "mean_of_all_copies_eV": {"rev-vdW-DF2": -0.03, "r²SCAN+rVV10": -0.04, "optB88-vdW": -0.18, "RPBE": 0.75}, "in_rev-vdW-DF2": {"copies_by_their_bonds": {"O to 1 Si": 6, "O to 1 Mo and 1 Si": 2, "O to 2 Si": 1}, "bonds_to_the_slab_Å": {"O–Mo": "2.33 to 2.34", "O–Si": "1.66 to 1.85"}, "to_the_nearest_other_copy_Å": "2.56 to 3.16", "mean_bader_charge_e": -0.82, "work_function_eV": 3.51, "largest_move_of_a_slab_atom_Å": 1.18, "the_last_copy_is_bonded": "O to 2 Si", "the_last_copy's_wavenumbers_cm-1": "146 166 207 298 359 453 945 1127 1150 1403 1426 1443 2974 3051 3102", "structure_Å": "C 4.32 2.57 2.62; O 5.51 2.55 1.84; C 5.32 9.61 2.66; O 6.00 8.64 1.86; C 3.39 6.96 2.01; O 3.11 6.26 0.77; C 3.56 -0.77 2.59; O 2.39 -0.61 1.80; C 12.41 1.02 2.63; O 12.61 2.16 1.80; C 0.14 4.92 2.86; O 1.43 5.04 2.27; C 9.64 6.98 2.06; O 9.40 6.35 0.77; C 6.41 5.39 2.75; O 7.70 5.02 2.32; C 9.80 3.12 2.48; O 9.64 3.78 1.20"}}, {"copies": 12, "per_nm²": 9.7, "mean_of_all_copies_eV": {"rev-vdW-DF2": 0.2, "r²SCAN+rVV10": 0.19, "optB88-vdW": 0.04, "RPBE": 1.08}, "in_rev-vdW-DF2": {"copies_by_their_bonds": {"O to 1 Si": 8, "O to 2 Si": 2, "O to 1 Mo and 1 Si": 2}, "bonds_to_the_slab_Å": {"O–Mo": "2.31 to 2.39", "O–Si": "1.66 to 1.95"}, "to_the_nearest_other_copy_Å": "2.53 to 3.02", "mean_bader_charge_e": -0.83, "work_function_eV": 3.12, "largest_move_of_a_slab_atom_Å": 1.21, "the_last_copy_is_bonded": "O to 1 Si", "the_last_copy's_wavenumbers_cm-1": "151 196 249 265 335 480 1028 1125 1146 1406 1434 1457 2910 3033 3081", "structure_Å": "C 10.76 4.55 2.08; O 9.77 4.15 1.11; C 11.83 1.18 2.64; O 12.51 2.11 1.81; C 7.64 5.46 3.58; O 7.51 5.24 2.19; C 1.14 4.43 3.47; O 1.90 4.33 2.28; C 4.79 3.18 2.98; O 5.59 2.89 1.85; C 5.94 8.72 3.08; O 6.35 8.28 1.81; C 4.00 6.27 1.96; O 3.17 6.12 0.79; C 8.48 2.41 3.03; O 8.82 1.79 1.80; C 2.45 0.84 2.58; O 1.88 -0.18 1.79; C 9.31 7.48 1.92; O 9.31 6.62 0.77; C 0.72 7.37 2.18; O 0.59 6.34 1.17; C 2.73 9.78 2.59; O 3.37 9.30 1.42"}}, {"copies": 13, "per_nm²": 10.5, "mean_of_all_copies_eV": {"rev-vdW-DF2": 0.3, "r²SCAN+rVV10": 0.3, "optB88-vdW": 0.15, "RPBE": 1.23}, "in_rev-vdW-DF2": {"copies_by_their_bonds": {"O to 1 Si": 8, "O to 1 Mo and 1 Si": 4, "O to 2 Si": 1}, "bonds_to_the_slab_Å": {"O–Mo": "2.19 to 2.45", "O–Si": "1.66 to 1.84"}, "to_the_nearest_other_copy_Å": "2.45 to 2.94", "mean_bader_charge_e": -0.82, "work_function_eV": 2.91, "largest_move_of_a_slab_atom_Å": 1.44, "the_last_copy_is_bonded": "O to 1 Si", "the_last_copy's_wavenumbers_cm-1": "155 201 238 301 326 506 1036 1127 1144 1410 1438 1455 2910 2988 3050", "structure_Å": "C 0.47 5.10 3.49; O 0.95 5.71 2.30; C 3.05 0.84 1.83; O 3.24 -0.08 0.73; C 6.41 2.55 2.78; O 5.43 2.72 1.79; C 4.15 5.95 1.87; O 3.13 6.10 0.84; C 12.85 1.23 2.94; O 12.72 2.23 1.94; C 10.73 4.77 1.93; O 9.60 4.41 1.09; C 2.38 8.67 2.41; O 2.98 9.55 1.48; C -0.99 7.93 3.55; O -1.38 7.87 2.20; C 7.94 5.26 3.56; O 7.34 5.26 2.28; C 5.57 8.92 3.10; O 5.74 8.52 1.78; C 9.82 1.70 1.72; O 10.24 2.14 0.43; C 8.58 7.77 1.80; O 9.00 6.79 0.84; C 3.00 3.59 3.35; O 2.56 3.70 2.00"}}, {"copies": 14, "per_nm²": 11.3, "mean_of_all_copies_eV": {"rev-vdW-DF2": 0.47, "r²SCAN+rVV10": 0.46, "optB88-vdW": 0.3, "RPBE": 1.42}, "in_rev-vdW-DF2": {"copies_by_their_bonds": {"O to 1 Si": 10, "O to 1 Mo and 1 Si": 3, "O to 2 Si": 1}, "bonds_to_the_slab_Å": {"O–Mo": "2.28 to 2.43", "O–Si": "1.65 to 1.85"}, "to_the_nearest_other_copy_Å": "2.57 to 2.78", "mean_bader_charge_e": -0.82, "work_function_eV": 2.9, "largest_move_of_a_slab_atom_Å": 1.52, "the_last_copy_is_bonded": "O to 1 Mo and 1 Si", "the_last_copy's_wavenumbers_cm-1": "228 273 311 375 432 571 972 1136 1150 1419 1454 1468 3009 3093 3115", "structure_Å": "C 2.04 4.98 3.79; O 2.00 4.74 2.41; C 5.69 0.62 3.49; O 5.23 0.86 2.19; C 9.65 -0.13 2.74; O 9.22 -1.08 1.78; C 9.12 7.42 1.88; O 9.18 6.51 0.77; C 2.35 1.78 3.04; O 1.71 2.10 1.83; C -0.85 4.93 2.87; O -1.24 5.67 1.73; C -1.25 8.44 3.15; O -1.23 9.07 1.89; C 8.93 3.87 3.52; O 9.14 4.26 2.19; C 7.69 1.82 1.57; O 6.73 2.50 0.75; C 12.09 1.75 2.97; O 11.45 2.30 1.84; C 6.90 6.09 3.47; O 6.97 5.65 2.12; C 1.29 7.74 1.80; O 0.40 7.43 0.71; C 4.94 3.64 2.80; O 4.40 3.28 1.53; C 4.03 6.60 1.81; O 3.28 6.12 0.67"}}, {"copies": 15, "per_nm²": 12.1, "mean_of_all_copies_eV": {"rev-vdW-DF2": 0.7, "r²SCAN+rVV10": 0.7, "optB88-vdW": 0.55, "RPBE": 1.7}, "in_rev-vdW-DF2": {"copies_by_their_bonds": {"O to 1 Si": 9, "O to 1 Mo and 1 Si": 5, "O to 2 Si": 1}, "bonds_to_the_slab_Å": {"O–Mo": "2.17 to 2.47", "O–Si": "1.68 to 1.86"}, "to_the_nearest_other_copy_Å": "2.33 to 2.90", "mean_bader_charge_e": -0.81, "work_function_eV": 2.73, "largest_move_of_a_slab_atom_Å": 1.58, "the_last_copy_is_bonded": "O to 1 Si", "the_last_copy's_wavenumbers_cm-1": "216 223 231 280 376 406 1093 1121 1142 1413 1451 1466 2873 2961 3085", "structure_Å": "C 3.54 0.32 2.21; O 2.98 -0.13 0.96; C 11.08 -0.58 1.64; O 10.00 -0.01 0.89; C 9.36 2.48 2.87; O 8.74 2.63 1.62; C 5.58 8.25 3.49; O 5.34 7.88 2.14; C 3.53 5.72 3.07; O 3.50 5.06 1.83; C 6.82 5.41 1.84; O 7.07 5.52 0.43; C -0.27 7.35 3.63; O -0.80 7.28 2.32; C 2.48 2.89 3.06; O 2.15 2.52 1.74; C 10.14 9.04 3.76; O 10.43 9.22 2.39; C -0.50 2.28 3.02; O -1.07 2.31 1.74; C 9.56 5.90 2.99; O 9.75 5.11 1.86; C 0.21 4.91 1.72; O 0.49 5.40 0.40; C 3.73 10.12 2.11; O 4.29 9.96 0.77; C 2.01 7.56 1.47; O 2.98 8.04 0.58; C 5.83 2.94 3.10; O 5.23 2.87 1.84"}}, {"copies": 16, "per_nm²": 12.9, "mean_of_all_copies_eV": {"rev-vdW-DF2": 0.95, "r²SCAN+rVV10": 0.97, "optB88-vdW": 0.79, "RPBE": 2.0}, "in_rev-vdW-DF2": {"copies_by_their_bonds": {"O to 1 Si": 9, "O to 1 Mo and 1 Si": 5, "O to 2 Si": 1, "O to 1 Mo and 2 Si": 1}, "bonds_to_the_slab_Å": {"O–Mo": "2.20 to 2.38", "O–Si": "1.68 to 2.25"}, "to_the_nearest_other_copy_Å": "2.49 to 2.85", "mean_bader_charge_e": -0.82, "work_function_eV": 2.5, "largest_move_of_a_slab_atom_Å": 1.61, "the_last_copy_is_bonded": "O to 1 Si", "the_last_copy's_wavenumbers_cm-1": "174 246 275 320 322 422 1103 1106 1146 1421 1454 1470 2866 2978 3116", "structure_Å": "C 3.72 0.50 2.50; O 3.79 0.03 1.13; C 10.16 0.42 2.08; O 9.83 -0.11 0.78; C 9.00 2.91 2.99; O 8.57 2.61 1.68; C 5.95 7.74 3.59; O 5.42 7.70 2.28; C 3.38 5.68 3.30; O 3.63 5.09 2.05; C 6.83 5.22 1.72; O 7.14 5.49 0.36; C -0.20 7.58 3.68; O -0.76 7.72 2.40; C 2.43 2.90 3.07; O 2.17 2.53 1.73; C 8.63 7.63 1.57; O 9.45 8.29 0.63; C -0.69 2.71 3.11; O -1.05 2.75 1.76; C 0.29 -0.20 3.96; O 0.39 0.31 2.67; C 10.04 5.68 3.12; O 10.00 5.03 1.88; C 0.28 5.11 1.74; O 0.50 5.45 0.37; C 3.65 10.00 2.43; O 4.08 9.69 1.08; C 2.36 7.57 1.43; O 2.50 8.03 0.10; C 5.72 3.03 3.17; O 5.35 2.72 1.86"}}], "denser_layers": "The search stopped once further copies bound over 3.5 eV more weakly than a lone one on PET-MAD. ", "lower_structures": ["In rev-vdW-DF2, with 15 in the cell, a start in which one of the slab's atoms left its site ended 0.35 eV a cell lower, so that layer is at best metastable."], "whether_the_methods_agree_on_further_copies": {"margin_eV": 0.05, "on_each_member's_sign": {"agree": 0, "disagree": 3}, "on_each_pair's_order": {"agree": 1, "disagree": 0, "too_close_to_tell": 2}}, "doubts": ["Some of these results are doubtful; see the notes after them."], "notes_on_the_results": {"doubts": ["With 8, 9, 12, 13, 14, 15, 16 in the cell, atoms of the slab move by up to 1.6 Å, which the listed structures don't show. So those energies include a lifting of atoms or a rebuilding of the face, which wasn't searched for itself. They can lie several eV a cell above the lowest, so no further copy's energy is listed between such a row and the next."]}, "run_times": ["a search for a fragment's layers with the learned potential PET-MAD (164 atoms): 8,959 s on 16 vCPUs (AMD EPYC).", "anneals by molecular dynamics, and relaxations with a learned potential, and not DFT, 10 runs (89 to 164 atoms): 96 to 129 s each on one shared H100.", "relaxations with a learned potential, and not DFT, 10 runs (89 to 164 atoms): 2 to 3 s each on one shared H100.", "rev-vdW-DF2 relaxation of a slab in our DFT code, 43 runs (84 to 164 atoms): 23 to 320 s each on 16 vCPUs (AMD EPYC).", "rev-vdW-DF2 single point on a slab in our DFT code, with a search for lower electronic states, 12 runs (84 to 164 atoms): 16 to 395 s each on 16 vCPUs (AMD EPYC).", "r²SCAN+rVV10 single point on a slab in our DFT code, with a search for lower electronic states, 11 runs (84 to 164 atoms): 92 to 175 s each on 16 vCPUs (AMD EPYC).", "optB88-vdW single point on a slab in our DFT code, with a search for lower electronic states, 11 runs (84 to 164 atoms): 29 to 71 s each on 16 vCPUs (AMD EPYC, Intel Xeon).", "RPBE single point on a slab in our DFT code, with a search for lower electronic states, 11 runs (84 to 164 atoms): 29 to 47 s each on 16 vCPUs (AMD EPYC).", "rev-vdW-DF2 force constants of an adsorbate by finite differences in our DFT code, 10 runs (89 to 164 atoms): 391 to 587 s each on 16 vCPUs (AMD EPYC)."]}